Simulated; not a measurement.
{"formula": "Cs2LiAlCl6", "space_group": "P-3m1", "property": "relaxed structure and formation energy", "method": {"name": "r²SCAN+rVV10", "program": "dft", "known_error": "On compounds with a large volume per atom in our tests, it missed measured formation enthalpies by 0.06 eV per atom and volumes by 1.7% on average. Its competing phases and elements may have used any of our builds. Put on one zero, their energies agreed within 0.13 meV per atom in nine of ten, but about one magnetic run in fifty ended in another state."}, "notes": ["A learned potential took the relaxation's first steps, and DFT finished it. No distortion of lower symmetry was looked for, except any that an order of spins or orbitals brings, so the crystal may be unstable against one.", "The hull is built from a list of measured and predicted phases of these elements, in the same method. Most of those were relaxed by a learned potential and then loosely by DFT, which in a few left the potential's cell as it was.", "The formation energy is relative to bcc Cs, bcc Li, fcc Al and Cl₂ molecules.", "Our list of phases has no other structure of this formula, so none was compared.", "The gap of a halide in r²SCAN+rVV10 is typically 25 to 35% too narrow, by our tests."], "structure": {"cell": {"a": 7.105, "c": 5.97}, "sites": [["Cs", "2d", "1/3", "2/3", 0.2391], ["Li", "1a", 0, 0, 0], ["Al", "1b", 0, 0, 0.5], ["Cl", "6i", 0.1542, 0.8458, 0.7286]], "relaxed_in": "r²SCAN+rVV10", "before_relaxation": {"source": "a calculated one, made by putting other elements into a structure from the Materials Project or the Crystallography Open Database and relaxing it with the learned potential PET-OMat", "space_group": "P-3m1", "cell": {"a": 7.378, "c": 6.143}, "sites": [["Cs", "2d", "1/3", "2/3", 0.2554], ["Li", "1a", 0, 0, 0], ["Al", "1b", 0, 0, 0.5], ["Cl", "6i", 0.149, 0.851, 0.7256]]}}, "values": {"formation_energy_eV_per_atom": -2.199, "energy_above_hull_meV_per_atom": 0, "cohesive_energy_eV_per_atom": 3.68, "band_gap_eV": 5.5, "gap_is_direct": true, "least_direct_gap_eV": 5.5, "density_g_per_cm3": 3.26, "volume_Å3_per_atom": 26.1, "magnetic_order": "none", "dimensions_of_bonding": 3, "is_polar": false, "nearest_neighbours_Å": {"Al–Cl": 2.34, "Li–Cl": 2.49, "Cs–Cl": 3.56}, "neighbours": {"Cs": "12 Cl (6 at 3.56, 3 at 3.66 and 3 at 3.76 Å) [CsCl₁₂ anticuboctahedron]", "Li": "6 Cl at 2.49 Å [LiCl₆ octahedron, angles 82 to 98°]", "Al": "6 Cl at 2.34 Å [AlCl₆ octahedron]", "Cl": "1 Al at 2.34 Å, 1 Li at 2.49 Å and 4 Cs (2 at 3.56, 1 at 3.66 and 1 at 3.76 Å)"}, "shortest_distances_of_other_pairs_Å": {"Li–Al": 2.99}, "lowest_mixture_of_other_formulas": [{"formula": "CsAlCl4", "space_group": "Pnma", "share_of_atoms": 0.6, "formation_energy_eV_per_atom": -2.144, "structure_is_from": "the Materials Project"}, {"formula": "Cs3Li2Cl5", "space_group": "Imm2", "share_of_atoms": 0.333, "formation_energy_eV_per_atom": -2.257, "structure_is_from": "the Materials Project"}, {"formula": "LiCl", "space_group": "Fm-3m", "share_of_atoms": 0.067, "formation_energy_eV_per_atom": -2.126, "structure_is_from": "the Materials Project"}], "energy_above_that_mixture_meV_per_atom": -18}, "notes_on_the_results": {"notes": ["Through its 6 Cl, Li shares faces with 2 Al. Through its 6 Cl, Al shares faces with 2 Li. That count leaves out Cs.", "The relaxed crystal is itself among the listed phases, one from Alexandria.", "No moments survive from a start with parallel spins.", "The band gap is direct, at Γ."]}, "run_times": {"relaxation_and_ground_state": ["The learned potential PET-MAD, first guess at the structure, which DFT may not use (10 atoms): 13 s on 4 vCPUs (Intel Xeon).", "r²SCAN+rVV10 single point, 2 runs (10 atoms): 9 s (48 k-points, spin-polarised) and 11 s (189 k-points) on 4 vCPUs.", "r²SCAN+rVV10 relaxation (10 atoms, 48 k-points, 6 steps): 8 s on 4 vCPUs (Intel Xeon 6975P-C).", "r²SCAN+rVV10 single point with band energies, 2 runs (10 atoms, 48 k-points): 7 s (bands at 7 k-points) and 21 s (bands at 54 k-points) on 4 vCPUs (Intel Xeon).", "Together these used 4.6 vCPU-minutes."]}}